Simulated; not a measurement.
{"title": "HF replacing CH₃ on (*O)₃Si(CH₃), with H₂O as the proton's relay, on α-cristobalite SiO₂(101) with 4.9 single silanols per nm²", "sort": "exchange of an end group", "process": "chemical etching, by neutral molecules or atoms in a vacuum, with no ions, light or solvent", "equation": "(*O)₃Si(CH₃) + HF(g) + H₂O(g) → (*O)₃SiF + CH₄(g) + H₂O(g)", "notation": "A star marks an atom that is bound to the rest of the solid, a dot a dangling bond, and (g) one molecule or atom in the gas.", "surface": "α-cristobalite SiO₂(101) with 4.9 single silanols per nm². On the reacting Si atom, CH₃ took the place of OH.", "molecules": ["HF, hydrogen fluoride", "H₂O, water"], "series": [{"series": "A molecule breaks one of a surface atom's bonds (the etchant: HF; the surface: α-cristobalite SiO₂(101) with 4.9 single silanols per nm²; the site: 1; the bond: to CH₃; the atom's end groups: (CH₃); the atom's bonds to the solid: 3)", "what_changes": "the proton's relay", "here": "H₂O"}, {"series": "A molecule breaks one of a surface atom's bonds (the etchant: HF; the proton's relay: H₂O; the surface: α-cristobalite SiO₂(101) with 4.9 single silanols per nm²; the site: 1; the atom's bonds to the solid: 3; the kind of bond: an end group's)", "what_changes": "the atom's end groups", "here": "(CH₃), bond to CH₃"}, {"series": "A molecule breaks one of a surface atom's bonds (the etchant: HF; the proton's relay: H₂O; the atom's end groups: (CH₃); the atom's bonds to the solid: 3; the kind of bond: an end group's)", "what_changes": "the surface and its site", "here": "α-cristobalite SiO₂(101) with 4.9 single silanols per nm²; site 1; (*O)₃Si(CH₃); bond to CH₃"}], "method": {"slab": "The slab was cut from the bulk crystal, with two sheets of tetrahedra. Its lowest layers are held at the bulk's places, and their cut bonds are capped with H. Its top was annealed with the learned potential PET-MAD-S 1.6, and r²SCAN+rVV10 then chose among several forms. For this record DFT relaxed all but the 40 held atoms of the slab's 114 (Si₃₂CH₁₈O₆₃), in a periodic cell of 12.86 by 12.86 Å at 99° (1.63 nm²) that is 25 Å high. The cell's sides and the held atoms' places were set beforehand, with our DFT code, another plane-wave PAW code.", "dft": "Plane-wave PAW DFT in VASP 6.6.1, with a cutoff of 500 eV, the Γ point alone, Gaussian smearing of 0.01 eV and a dipole correction. Each gas is one molecule in a box, at the same cutoff. The PAW datasets are VASP's C_GW_new, F_GW_new, H_GW, O_GW_new and Si, whose projectors are applied in real space on slabs. Structures were converged on r²SCAN+rVV10's own forces, to 0.03 eV/Å unless a doubt says otherwise, by our optimiser, in which a learned potential only chooses the next point. Each energy is then a single point from a fresh start, with its total moment held at a whole number. Where a closed shell on a slab had orbitals that polarise easily, or a narrow gap, a start with opposed moments was tried too, and a triplet if that won, if the gap was narrow or, in r²SCAN+rVV10, if one atom had filled and empty levels close together. A molecule with a small gap was tried at other total moments. Other methods began from r²SCAN+rVV10's moments, and on a slab kept an open shell's total. The lowest state is given, and that search can miss a lower one. The values in HSE06-D3(BJ), rev-vdW-DF2 and RPBE are such single points on r²SCAN+rVV10's structures, and not those methods' own minima or saddles. RPBE has no dispersion term, so can put a state that dispersion binds, as it does a large adsorbed molecule, far too high. Short launches in RPBE start each run, seed its spins, and print the charges of r²SCAN+rVV10's orbitals, which they then hold still. Their energies and forces, of which VASP can warn, aren't used. HSE06's exact exchange is on VASP's coarser grid (PRECFOCK = Fast), which by an estimate puts about 1% of such cases off by 0.02 to 0.05 eV, or over 10% of a small value.", "search": "Paths were searched with the potential PET-MAD (PET-MAD-S 1.6, learned from r²SCAN without spin), with D3(BJ) added. From 1 choice of reacting atoms it relaxed 179 poses with the bonds half made, tried to climb from 26 of them to saddles, and drove the bonds from 16 other starts, and found 39 paths, repeats included. 7 of the lowest paths were then tried in DFT. The record gives one that runs downhill from the gas if there is one, and otherwise the lowest, preferring those without side reactions. Each saddle has a negative curvature in DFT, and was followed down on both sides. A lower path, or another reaction altogether, may exist. Any barrier between the gas and the path's start wasn't searched for in DFT. Beside those counts, a second search from 40 new starts, with another learned potential, offered DFT two further paths. The lowest product was also sought by a second search, from new starts. Adsorbed forms were then sought again, by 238 relaxations on PET-MAD, this time also keeping those in which a proton passes to a base. DFT relaxed 3 of the new forms.", "clusters": "A value “on a cluster” is the slab's in HSE06-D3(BJ), plus the named method's less HSE06-D3(BJ)'s on CH9FO4Si, which is cut from each structure around the reacting atoms, with H on its 3 cut bonds. A gas is its own cluster. Those runs are PySCF's, all-electron and scalar-relativistic (X2C), with density fitting and no counterpoise correction. The functionals are in x2c-TZVPPall with added diffuse functions, and the VV10 and rVV10 terms are evaluated on densities that were converged without them. CCSD(T) is on restricted Hartree–Fock orbitals in x2c-TZVPPall, with a frozen core, and without the empty natural orbitals that MP2 and HSE06 hardly fill. MP2 adds those orbitals and the step to x2c-QZVPPall with diffuse functions, without extrapolating. Whatever the cluster leaves out, such as most of a molecule's binding by dispersion, stays the hybrid's. As a test of the cut, the change from r²SCAN+rVV10 to HSE06-D3(BJ) in the barrier differs by 0.04 eV between cluster and slab, or 2% of that value. In six steps of deposition, ωB97M-V's values on a cluster lay a mean 0.07 eV (6%) from its values on the whole slab in our DFT code, mostly binding more, and 0.19 eV (25%) for one adsorption.", "zero_point_terms": "They are harmonic, from the vibrations of 13 atoms at and around the reacting bonds, with all the others held. DFT's are from central differences of 0.03 Å, which soften the turning of an X–H, so that a free H₂'s or HF's reads up to about 200i cm⁻¹. "}, "known_errors": ["Where 17 saddles from the same search were set against experiments, mostly for small molecules on silicon and metals, r²SCAN+rVV10's energy from the gas was off by 0.38 eV on average (70% of their mean size), and too low in 16. Against seven measured activation energies of eliminations from silanes, halodisilanes and germanes in the gas, r²SCAN+rVV10 with zero-point terms was off by 0.18 eV on average (8%), and missed our mark on the changes between like reactions (0.28 eV off, or about 100% of their mean size). On those molecules ωB97M-V (7%) and CCSD(T) (5%) met our marks. The highest step of one atom's removal didn't predict the measured activation energies of eight whole etches of Si and SiO₂, and missed our mark. Three of those, all by halogens or their atoms, had a stage for which no path to a stable product was found, and the other five were off by 0.8 eV on average (about 80%). These checks, and any counts of repeated searches, are from calculations in our DFT code, another code. The quickest 26 of 28 steps that were searched afresh in both codes had the same sort of outcome, though in one a search found only a part of the path. Their r²SCAN+rVV10 barriers and other energies differed by a mean 0.018 eV (under 2%), and by at most 0.05 eV but for two reaction energies (0.13 and 0.28 eV), whose searches probably found different products. The other 2 weren't compared.", "In a random 44 steps with a whole barrier, a harder search from another seed moved that by a mean 0.04 eV (3%), and lowered no highest saddle by over 0.05 eV, but in two it found only a barrier 0.3 or 0.5 eV (5 or 48%) higher. Of eight with a partial or stray path, it lowered one by 1.05 eV (75% of those barriers' mean). Of 11 with no barrier, it gave a saddle in one. ", "Energies are electronic ones, extrapolated to no smearing, with no zero-point, thermal or entropy terms and no spin–orbit coupling. They hold for this slab and coverage, and the slab's size wasn't varied for this case.", "A lower adsorbed form may still lie nearby. "], "doubts": ["Some of these results are doubtful; see the notes after them."], "reacting_bonds": {"mechanism_searched": "The reacting Si atom gains F, and the C atom from which it parts gains H. The proton goes by way of H₂O, which takes it and gives up one of its own.", "site_and_mechanism": "by a relay", "bonds_to_form": ["Si81–F115", "O117–H116", "C111–H118"], "bonds_to_break": ["F115–H116", "O117–H118", "Si81–C111"]}, "outcome": "Two saddles were found on the path.", "values": [{"quantity": "barrier", "definition": "The energy of saddle 2 less that of the adsorbed complex. It's the path's largest rise from a minimum to a later saddle. The path itself starts 0.11 eV above the latter, and no barrier between those two was calculated.", "eV": {"r²SCAN+rVV10": 2.09, "CCSD(T) on a cluster": 2.37, "HSE06-D3(BJ)": 2.27, "rev-vdW-DF2": 2.12, "RPBE": 2.47, "ωB97M-V on a cluster": 2.23}, "agreement": "The slab's 3 methods with dispersion span 0.18 eV, or 9% of r²SCAN+rVV10's value.", "zero_point_term_to_add_eV": {"r²SCAN+rVV10": -0.06}}, {"quantity": "saddle's energy from the gas", "definition": "The energy of saddle 2 less that of the reactants apart. It's negative where the saddle lies below the gas's level.", "eV": {"r²SCAN+rVV10": 0.67, "CCSD(T) on a cluster": 1.17, "HSE06-D3(BJ)": 0.94, "rev-vdW-DF2": 0.8, "RPBE": 1.7, "ωB97M-V on a cluster": 0.97}, "agreement": "The slab's 3 methods with dispersion agree on the sign, and span 0.27 eV, or 40% of r²SCAN+rVV10's value. RPBE, without dispersion, has the same sign as r²SCAN+rVV10.", "zero_point_term_to_add_eV": {"r²SCAN+rVV10": 0.13}}, {"quantity": "reverse barrier", "definition": "The energy of saddle 2 less that of the path's end. It's the largest such rise on the way back from the path's end.", "eV": {"r²SCAN+rVV10": 2.58, "CCSD(T) on a cluster": 3.0, "HSE06-D3(BJ)": 2.68, "rev-vdW-DF2": 2.49, "RPBE": 3.14, "ωB97M-V on a cluster": 2.76}, "agreement": "The slab's 3 methods with dispersion span 0.19 eV, or 7% of r²SCAN+rVV10's value.", "zero_point_term_to_add_eV": {"r²SCAN+rVV10": -0.03}}, {"quantity": "adsorption energy", "definition": "The energy of the adsorbed complex less that of the reactants apart. It's negative where the gas binds, before it reacts. Only places near the reacting sites were searched.", "eV": {"r²SCAN+rVV10": -1.42, "CCSD(T) on a cluster": -1.2, "HSE06-D3(BJ)": -1.33, "rev-vdW-DF2": -1.32, "RPBE": -0.77, "ωB97M-V on a cluster": -1.26}, "agreement": "The slab's 3 methods with dispersion agree on the sign, and span 0.10 eV, or 7% of r²SCAN+rVV10's value. RPBE, without dispersion, has the same sign as r²SCAN+rVV10.", "zero_point_term_to_add_eV": {"r²SCAN+rVV10": 0.19}}, {"quantity": "reaction energy", "definition": "The energy of the products apart less that of the reactants apart. It's negative where the step releases energy. The surface after was relaxed from this path's end, and may not be in its lowest form.", "eV": {"r²SCAN+rVV10": -1.41, "CCSD(T) on a cluster": -1.39, "HSE06-D3(BJ)": -1.27, "rev-vdW-DF2": -1.26, "RPBE": -1.42, "ωB97M-V on a cluster": -1.34}, "agreement": "The slab's 3 methods with dispersion agree on the sign, and span 0.15 eV, or 11% of r²SCAN+rVV10's value. RPBE, without dispersion, has the same sign as r²SCAN+rVV10.", "zero_point_term_to_add_eV": {"r²SCAN+rVV10": 0.05}}, {"quantity": "reaction energy to the lowest product found", "definition": "The same equation's energy, to the lowest product of a separate search over sites and conformers, which a learned potential proposed and DFT relaxed. No path to that product was calculated. This case's series take this value. Its route or site: by a relay. In it Si81 is bonded to F115, O85, O57 and O78; F115 is bonded to Si81.", "eV": {"r²SCAN+rVV10": -1.51, "HSE06-D3(BJ)": -1.36, "rev-vdW-DF2": -1.37, "RPBE": -1.49}, "agreement": "The slab's 3 methods with dispersion agree on the sign, and span 0.15 eV, or 10% of r²SCAN+rVV10's value. RPBE, without dispersion, has the same sign as r²SCAN+rVV10."}, {"quantity": "reaction energy before anything leaves", "definition": "The energy of the path's end less that of the reactants apart.", "eV": {"r²SCAN+rVV10": -1.91, "CCSD(T) on a cluster": -1.83, "HSE06-D3(BJ)": -1.74, "rev-vdW-DF2": -1.69, "RPBE": -1.44, "ωB97M-V on a cluster": -1.79}, "agreement": "The slab's 3 methods with dispersion agree on the sign, and span 0.22 eV, or 12% of r²SCAN+rVV10's value. RPBE, without dispersion, has the same sign as r²SCAN+rVV10.", "zero_point_term_to_add_eV": {"r²SCAN+rVV10": 0.16}}, {"quantity": "desorption energy of what leaves", "definition": "The energy of the products apart less that of the path's end. It includes the surface's relaxation afterwards, and no barrier to it was searched for.", "eV": {"r²SCAN+rVV10": 0.5, "CCSD(T) on a cluster": 0.44, "HSE06-D3(BJ)": 0.47, "rev-vdW-DF2": 0.43, "RPBE": 0.02, "ωB97M-V on a cluster": 0.45}, "agreement": "The slab's 3 methods with dispersion agree on the sign, and span 0.07 eV, or 14% of r²SCAN+rVV10's value.", "zero_point_term_to_add_eV": {"r²SCAN+rVV10": -0.11}}], "rate_constants": {"about": "log₁₀ of rates in s⁻¹ over one saddle at one site, by harmonic transition-state theory. Each takes its method's energies, and r²SCAN+rVV10's quantum vibrations of the atoms that the zero-point terms cover, with those under 50 cm⁻¹ raised to that. The spread is that of the methods with dispersion. It isn't the whole error, since tunnelling, other paths, anharmonic motion and the other atoms' entropy are left out. None is given where a barrier is too low for the theory, or from a molecule that the method binds by under 3kT. They haven't been checked against measurements, and aren't rates of growth or etching.", "tables": [{"of": "From the adsorbed complex over saddle 2. The molecule can desorb instead, so this doesn't rank gases by how readily they react.", "rates": [{"celsius": 25, "log10_per_second": {"r²SCAN+rVV10": -22.6, "CCSD(T) on a cluster": -27.3, "HSE06-D3(BJ)": -25.7, "rev-vdW-DF2": -23.2, "RPBE": -29.0, "ωB97M-V on a cluster": -25.1}, "spread_in_decades": 4.7}, {"celsius": 250, "log10_per_second": {"r²SCAN+rVV10": -8.0, "CCSD(T) on a cluster": -10.6, "HSE06-D3(BJ)": -9.7, "rev-vdW-DF2": -8.3, "RPBE": -11.6, "ωB97M-V on a cluster": -9.3}, "spread_in_decades": 2.6}, {"celsius": 600, "log10_per_second": {"r²SCAN+rVV10": -0.2, "CCSD(T) on a cluster": -1.8, "HSE06-D3(BJ)": -1.2, "rev-vdW-DF2": -0.3, "RPBE": -2.3, "ωB97M-V on a cluster": -1.0}, "spread_in_decades": 1.6}]}, {"of": "Backwards from the path's end over saddle 2. The molecule can desorb instead, so this doesn't rank gases by how readily they react.", "rates": [{"celsius": 25, "log10_per_second": {"r²SCAN+rVV10": -33.8, "CCSD(T) on a cluster": -40.8, "HSE06-D3(BJ)": -35.5, "rev-vdW-DF2": -32.2, "RPBE": null, "ωB97M-V on a cluster": -36.8}, "spread_in_decades": 8.6}, {"celsius": 250, "log10_per_second": {"r²SCAN+rVV10": -15.9, "CCSD(T) on a cluster": -19.9, "HSE06-D3(BJ)": -16.9, "rev-vdW-DF2": -15.0, "RPBE": null, "ωB97M-V on a cluster": -17.7}, "spread_in_decades": 4.9}, {"celsius": 600, "log10_per_second": {"r²SCAN+rVV10": -6.5, "CCSD(T) on a cluster": -8.9, "HSE06-D3(BJ)": -7.1, "rev-vdW-DF2": -6.0, "RPBE": null, "ωB97M-V on a cluster": -7.5}, "spread_in_decades": 2.9}]}]}, "notes": ["Where two minima follow each other on the path, the saddle between them wasn't located. They can differ in conformation or in bonding."], "states": {"about": "All of these are r²SCAN+rVV10's, unless a key names another method. An atom's number is its place in the cell, and a bonded neighbour is any atom within about 1.3 times the sum of the covalent radii, which at a saddle can be a mere contact. Energies count from the surface before the step, with any arriving gas far away. An imaginary wavenumber is from DFT's curvature along a direction that the optimiser's model gave, so its size is roughly a lower limit. Stiff vibrations are the harmonic ones above 1300 cm⁻¹, of the atoms around the reacting bonds alone. A slab's gap and edges are those of the whole thin slab at its k-points, surface states and underside included, so they aren't the material's own. Where a molecule has no bound empty level, its LUMO is a state of its box. The dipole is the whole cell's, and is positive where its positive end is on top. Bader's charges are from VASP's smooth valence density, in basins that critic2 found, and in tests lay up to 0.23 e from those of our DFT code (about 6% of Si's, and 10% of H's). ", "in_order": [{"state": "the surface before the step", "is": "a minimum", "lengths_Å": {"Si81–C111": 1.83}, "stiff_vibrations_per_cm": [1432, 1442, 3028, 3111, 3119], "bonded_neighbours_Å": {"Si81": "O85 1.63, O78 1.63, O57 1.64, C111 1.83", "C111": "H113 1.09, H112 1.09, H114 1.09, Si81 1.83"}, "bader_charges_e": {"Si81": 3.14, "C111": -0.71}, "gap_eV": {"r²SCAN+rVV10": 6.63, "HSE06-D3(BJ)": 7.57}, "band_edges_from_the_vacuum_eV": {"r²SCAN+rVV10": {"highest_filled": -7.98, "lowest_empty": -1.35}, "HSE06-D3(BJ)": {"highest_filled": -8.83, "lowest_empty": -1.27}}, "dipole_e_Å": 0.15}, {"state": "the first arriving gas", "is": "a molecule of HF", "lengths_Å": {"F115–H116": 0.92}, "stiff_vibrations_per_cm": [4055], "bonded_neighbours_Å": {"F115": "H116 0.92", "H116": "F115 0.92"}, "bader_charges_e": {"F115": -0.77, "H116": 0.77}, "homo_lumo_gap_eV": {"r²SCAN+rVV10": 9.72, "HSE06-D3(BJ)": 10.73}}, {"state": "the second arriving gas", "is": "a molecule of H₂O", "lengths_Å": {"O117–H118": 0.96}, "stiff_vibrations_per_cm": [1629, 3778, 3882], "bonded_neighbours_Å": {"O117": "H118 0.96, H119 0.96", "H118": "O117 0.96"}, "bader_charges_e": {"O117": -1.25, "H118": 0.62}, "homo_lumo_gap_eV": {"r²SCAN+rVV10": 7.19, "HSE06-D3(BJ)": 7.95}}, {"state": "the adsorbed complex", "is": "a minimum off the path, the lowest that was found with the gas whole, which may lie at another site", "energy_eV": -1.42, "lengths_Å": {"O117–H116": 1.38, "F115–H116": 1.03, "O117–H118": 0.97, "F115–H103": 1.65, "H119–O100": 1.78}, "bonded_neighbours_Å": {"O100": "H104 0.97, Si76 1.64", "H103": "O99 0.98", "F115": "H116 1.03", "H116": "F115 1.03", "O117": "H118 0.97, H119 0.98", "H118": "O117 0.97", "H119": "O117 0.98"}, "bader_charges_e": {"O100": -1.49, "H103": 0.71, "F115": -0.81, "H116": 0.75, "O117": -1.29, "H118": 0.65, "H119": 0.7, "sum over the atoms from the gas": 0.0}, "gap_eV": {"r²SCAN+rVV10": 6.54, "HSE06-D3(BJ)": 7.6}, "dipole_e_Å": -0.03}, {"state": "the path's start", "is": "a minimum", "energy_eV": -1.31, "lengths_Å": {"Si81–F115": 5.06, "O117–H116": 1.45, "C111–H118": 4.94, "F115–H116": 0.99, "O117–H118": 0.96, "Si81–C111": 1.83}}, {"state": "saddle 1", "is": "a saddle", "energy_eV": -0.27, "lengths_Å": {"Si81–F115": 4.72, "O117–H116": 1.0, "C111–H118": 3.08, "F115–H116": 1.74, "O117–H118": 1.0, "Si81–C111": 1.83}, "angles_deg": {"H116–F115–Si81": 95, "C111–Si81–F115": 37, "F115–H116–O117": 112, "H118–O117–H116": 89, "O117–H118–C111": 122, "Si81–C111–H118": 143}, "imaginary_wavenumber_per_cm": 749, "bonded_neighbours_Å": {"Si81": "O85 1.63, O78 1.63, O57 1.64, C111 1.83", "C111": "H112 1.09, H114 1.09, H113 1.09, Si81 1.83", "F115": "none", "H116": "O117 1.00", "O117": "H118 1.00, H116 1.00, H119 1.04", "H118": "O117 1.00"}, "bader_charges_e": {"Si81": 3.14, "C111": -0.79, "F115": -0.81, "H116": 0.71, "O117": -1.33, "H118": 0.73}, "gap_eV": {"r²SCAN+rVV10": 6.07, "HSE06-D3(BJ)": 7.18}, "dipole_e_Å": -0.03}, {"state": "intermediate 1", "is": "a minimum", "energy_eV": -1.39, "lengths_Å": {"Si81–F115": 5.16, "O117–H116": 0.97, "C111–H118": 4.02, "F115–H116": 2.94, "O117–H118": 1.45, "Si81–C111": 1.83}, "other_bonds_since_the_reactants": "F115–H118 formed"}, {"state": "intermediate 2", "is": "a minimum", "energy_eV": 0.5, "lengths_Å": {"Si81–F115": 1.72, "O117–H116": 1.04, "C111–H118": 1.88, "F115–H116": 3.56, "O117–H118": 0.99, "Si81–C111": 1.92}}, {"state": "saddle 2", "is": "a saddle", "energy_eV": 0.67, "lengths_Å": {"Si81–F115": 1.68, "O117–H116": 1.0, "C111–H118": 1.41, "F115–H116": 3.19, "O117–H118": 1.2, "Si81–C111": 2.07}, "angles_deg": {"H116–F115–Si81": 77, "C111–Si81–F115": 82, "F115–H116–O117": 80, "H118–O117–H116": 113, "O117–H118–C111": 156, "Si81–C111–H118": 75}, "imaginary_wavenumber_per_cm": 791, "bonded_neighbours_Å": {"Si81": "O85 1.64, O78 1.67, O57 1.74, F115 1.68, C111 2.07", "C111": "H113 1.09, H112 1.09, H114 1.10, Si81 2.07", "F115": "Si81 1.68", "H116": "O117 1.00", "O117": "H119 0.99, H116 1.00, H118 1.20", "H118": "O117 1.20"}, "bader_charges_e": {"Si81": 3.19, "C111": -0.7, "F115": -0.86, "H116": 0.69, "O117": -1.28, "H118": 0.52}, "gap_eV": {"r²SCAN+rVV10": 5.68, "HSE06-D3(BJ)": 6.53}, "dipole_e_Å": 0.16}, {"state": "the path's end", "is": "a minimum", "energy_eV": -1.91, "lengths_Å": {"Si81–F115": 1.57, "O117–H116": 0.96, "C111–H118": 1.09, "F115–H116": 3.44, "O117–H118": 2.74, "Si81–C111": 4.9}, "bonded_neighbours_Å": {"Si81": "F115 1.57, O85 1.61, O57 1.61, O78 1.61", "C111": "H112 1.09, H118 1.09, H114 1.09, H113 1.09", "F115": "Si81 1.57", "H116": "O117 0.96", "O117": "H116 0.96, H119 0.97", "H118": "C111 1.09"}, "bader_charges_e": {"Si81": 3.26, "C111": 0.04, "F115": -0.84, "H116": 0.63, "O117": -1.3, "H118": 0.05}, "gap_eV": {"r²SCAN+rVV10": 4.96, "HSE06-D3(BJ)": 6.1}, "dipole_e_Å": -0.29}, {"state": "the surface after the step", "is": "a minimum", "lengths_Å": {"Si81–F115": 1.57}, "bonded_neighbours_Å": {"Si81": "F115 1.57, O85 1.61, O57 1.61, O78 1.61", "F115": "Si81 1.57"}, "bader_charges_e": {"Si81": 3.26, "F115": -0.84}, "gap_eV": {"r²SCAN+rVV10": 6.61, "HSE06-D3(BJ)": 7.65}, "band_edges_from_the_vacuum_eV": {"r²SCAN+rVV10": {"highest_filled": -8.18, "lowest_empty": -1.57}, "HSE06-D3(BJ)": {"highest_filled": -9.13, "lowest_empty": -1.47}}, "dipole_e_Å": -0.08}, {"state": "the first leaving gas", "is": "a molecule of CH₄", "lengths_Å": {"C111–H118": 1.09}, "bonded_neighbours_Å": {"C111": "H113 1.09, H118 1.09, H112 1.09, H114 1.09", "H118": "C111 1.09"}, "bader_charges_e": {"C111": 0.06, "H118": -0.03}, "homo_lumo_gap_eV": {"r²SCAN+rVV10": 9.68, "HSE06-D3(BJ)": 10.15}}, {"state": "the second leaving gas", "is": "a molecule of H₂O", "lengths_Å": {"O117–H116": 0.96}, "stiff_vibrations_per_cm": [1636, 3786, 3890], "bonded_neighbours_Å": {"H116": "O117 0.96", "O117": "H119 0.96, H116 0.96"}, "bader_charges_e": {"H116": 0.62, "O117": -1.25}, "homo_lumo_gap_eV": {"r²SCAN+rVV10": 7.19, "HSE06-D3(BJ)": 7.96}}]}, "structures": {"about": "Positions in Å of the reacting groups and the atoms that hold them, with the vacuum along +z. The minima and saddles are r²SCAN+rVV10's. The slab is periodic in its plane, so two bonded atoms may be printed a cell apart.", "the path's start": "O57 5.26 11.17 11.66; O78 3.70 13.12 12.42; Si81 5.05 12.30 12.83; O85 6.30 13.34 12.83; C111 4.88 11.56 14.49; H112 4.67 12.33 15.24; H113 4.06 10.84 14.52; H114 5.81 11.05 14.78; F115 1.76 10.07 15.95; H116 2.23 9.23 15.74; O117 2.88 7.99 15.36; H118 2.91 7.30 16.03; H119 3.77 8.03 14.94", "saddle 1": "O57 5.24 11.18 11.66; O78 3.69 13.14 12.41; Si81 5.03 12.32 12.82; O85 6.29 13.35 12.83; C111 4.85 11.57 14.48; H112 4.78 12.34 15.25; H113 3.94 10.97 14.52; H114 5.72 10.94 14.71; F115 1.96 10.08 15.61; H116 2.57 8.49 15.27; O117 3.47 8.35 15.68; H118 3.45 9.29 16.01; H119 4.20 8.23 14.95", "saddle 2": "O57 5.37 11.18 11.94; O78 3.70 12.87 12.45; Si81 5.12 12.37 13.18; O85 6.34 13.41 12.86; C111 5.96 11.10 14.58; H112 5.83 11.29 15.65; H113 6.28 10.08 14.38; H114 6.83 11.71 14.31; F115 4.57 13.14 14.56; H116 2.77 10.50 14.46; O117 3.61 10.12 14.84; H118 4.59 10.76 14.56; H119 3.80 9.24 14.45", "the path's end": "O57 5.28 11.16 11.66; O78 3.71 13.12 12.42; Si81 5.08 12.32 12.76; O85 6.33 13.33 12.83; C111 6.07 9.49 16.63; H112 6.29 10.05 17.54; H113 6.55 8.51 16.69; H114 6.46 10.04 15.77; F115 4.91 11.68 14.18; H116 2.30 9.61 15.04; O117 2.60 8.75 15.35; H118 4.99 9.36 16.53; H119 3.45 8.61 14.90"}, "notes_on_the_results": {"doubts": ["Intermediate 2 lies 1.89 eV above intermediate 1. No path up to it was converged, so a higher saddle may lie there.", "By intermediate 1, F115–H118 formed too. The equation doesn't show that, and the energies include it.", "Another proposed path, which might be lower, came to nothing in DFT. It reacted in another way first."]}, "run_times": ["relaxations with the learned potential PET-MAD and D3(BJ) (114 atoms): 119 s on 8 vCPUs (AMD EPYC).", "search for the step's paths with the learned potential PET-MAD and D3(BJ) (119 atoms): 4,569 s on 16 vCPUs (AMD EPYC).", "starts for a second search with the learned potential PET-MAD and D3(BJ) (119 atoms): 470 s on 8 vCPUs (AMD EPYC).", "searches for saddles and their ends with a learned potential, and not DFT (119 atoms): 140 s on one shared H100.", "single points on a second search's paths with the learned potential PET-MAD and D3(BJ) (119 atoms): 174 s on 4 vCPUs (AMD EPYC).", "search for the lowest product with the learned potential PET-MAD and D3(BJ), 2 runs (116 to 119 atoms): 289 to 346 s each on 16 vCPUs (AMD EPYC, Intel Xeon).", "first guesses at the step's saddles with the learned potential PET-MAD and D3(BJ) (116 atoms): 250 s on 16 vCPUs (Intel Xeon).", "relaxations with a learned potential, and not DFT (111 atoms): 27 s on one shared H100.", "checks of the proposed structures with the learned potential PET-MAD and D3(BJ) (116 atoms): 107 s on 8 vCPUs (AMD EPYC).", "search for adsorbed complexes with the learned potential PET-MAD and D3(BJ), 2 runs (119 atoms): 796 to 862 s each on 16 vCPUs (Intel Xeon).", "single points of a molecule or a capped cluster in HSE06-D3(BJ), ωB97M-V, r²SCAN+rVV10, in a triple-zeta basis, in PySCF, 10 runs (2 to 16 atoms): 8 to 91 s each on 8 vCPUs (AMD EPYC, Intel Xeon).", "CCSD(T) of a molecule or a capped cluster in a triple-zeta basis, with MP2 in a quadruple-zeta one, in PySCF, 6 runs (2 to 11 atoms): 6 to 73 s each on 8 vCPUs (AMD EPYC).", "CCSD(T) of a molecule or a capped cluster in a triple-zeta basis, with MP2 in a quadruple-zeta one, in PySCF, 4 runs (16 atoms): 180 to 306 s each on 16 vCPUs (AMD EPYC, Intel Xeon)."]}